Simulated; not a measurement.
{"formula": "Ca2Ni21B6", "space_group": "Fm-3m", "property": "orbital make-up of the electronic states", "method": {"name": "r²SCAN, with Löwdin's projections of the states", "program": "our DFT code", "known_error": "In our tests on 61 crystals, our DFT code and VASP agreed within 0.05 eV on a centre and 1 point on a share nine times in ten, but another choice of orbitals often changes a share by 10 to 60% of itself, and typically moves a centre by 0.1 eV, or by 0.3 for an early metal's d and 0.7 for a metal's p."}, "notes": ["Our DFT code projects the states on free atoms' orbitals, made orthogonal by Löwdin's method, and our own script averages over energy, so counts and shares are approximate.", "A shell's centre is the mean energy of the middle 80% of its filled states, over all its element's atoms, and its marks are the means around their 10% and 90% points. Its count includes its share of the bonds, so a formally empty shell has one too.", "Energies are from the Fermi level, and states are counted down to −12 eV, or −17 for B 2p. A shell may have gaps between its marks, so its centre is a mean and needn't be a level. Weight in a distant band can pull a mark far out, and the centre too.", "Densities of states are of both spins, and are converged to about 5%, except beside narrow peaks and in dips. Those at the Fermi level are averaged over about 0.1 eV, so beside a steep edge they take in its tail.", "The rest of the states lies in shells that aren't named, such as most elements' outer s, or in no orbital, as between the atoms. Most metals' empty p shells aren't projected on, so their neighbours' counts and shares take in part of that weight.", "The empty d shell of Ca is projected on for the shares, and not for the counts.", "The d shell of Ca is wide enough to take in part of the neighbours' states, so its weight at the Fermi level can be too high."], "caution": "The crystal's structure or ground state is in some doubt; see the notes after the results.", "values": {"filled_shells": {"Ni 3d": {"electrons_per_atom": 8.9, "centre_eV": -2.01, "lower_mark_eV": -4.0, "upper_mark_eV": -0.5}, "B 2p": {"electrons_per_atom": 2.9, "centre_eV": -4.68, "lower_mark_eV": -6.4, "upper_mark_eV": -2.1}}, "states_at_the_fermi_level_per_eV_per_atom": 0.6, "mean_states_per_eV_per_atom_in_ranges_from_the_fermi_level": {"−1.5 to 0 eV": 1.73, "−0.3 to 0 eV": 1.04, "0 to 0.3 eV": 0.55, "0 to 1.5 eV": 0.36}, "shares_at_the_fermi_level_percent": {"Ni 3d": 86, "B 2p": 6, "Ca 3d": 1, "the rest": 7}, "states_at_the_fermi_level_per_eV_per_atom_of_its_element": {"Ca 3d": 0.12, "Ni 3d": 0.71, "B 2p": 0.16}}, "structure": {"cell": {"a": 10.561}, "sites": [["Ca", "8c", 0.25, 0.25, 0.25], ["Ni", "4a", 0, 0, 0], ["Ni", "32f", 0.3877, 0.3877, 0.3877], ["Ni", "48h", 0, 0.1676, 0.1676], ["B", "24e", 0.2722, 0, 0]], "relaxed_in": "r²SCAN", "starting_structure": "a calculated one from the Materials Project"}, "ground_state": {"method": "r²SCAN", "program": "our DFT code", "energy_above_hull_meV_per_atom": 40, "magnetic_order": "antiferromagnetic", "kind_of_order_is_decided_in_this_method": false}, "notes_on_the_results": {"notes": ["Within 1.5 eV of the Fermi level the density of states, per eV and atom and averaged over about 0.1 eV, is highest (2.87) at −1.10 eV. It stays above half of that from −1.93 to −0.38 eV, which reaches beyond those 1.5 eV. Within 1.5 eV of the Fermi level it is lowest (0.14) at +1.20 eV.", "The remaining notes are on the crystal's structure and ground state.", "The magnetic order is undecided, since the lowest states are too close to rank with confidence. DFT often gives a metal weak moments that the real one lacks, so this one's may not be real.", "In its magnetic order, a distortion shifts atoms by up to 0.02 Å, which is averaged out in the structure that is given."]}, "run_times": {"this_property": ["Our DFT code, r²SCAN single point with density of states, 2 runs (116 atoms, 75 k-points, 324-point k-mesh for the density of states, spin-polarised): 51 to 91 min each on 16 vCPUs (AMD EPYC).", "Of these, the runs added for the analysis of the shells (methods run: r²SCAN) used 14 vCPU-hours.", "Of these, the runs added for the analysis of the Fermi level (methods run: r²SCAN) used 24 vCPU-hours.", "A calculation may also rest on runs that weren't added for it."]}}